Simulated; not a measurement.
{"formula": "NiIn3", "space_group": "Cmcm", "property": "orbital make-up of the electronic states", "method": {"name": "r²SCAN, with Löwdin's projections of the states", "program": "our DFT code", "known_error": "In our tests on 61 crystals, our DFT code and VASP agreed within 0.05 eV on a centre and 1 point on a share nine times in ten, but another choice of orbitals often changes a share by 10 to 60% of itself, and typically moves a centre by 0.1 eV, or by 0.3 for an early metal's d and 0.7 for a metal's p."}, "notes": ["Our DFT code projects the states on free atoms' orbitals, made orthogonal by Löwdin's method, and our own script averages over energy, so counts and shares are approximate.", "A shell's centre is the mean energy of the middle 80% of its filled states, over all its element's atoms, and its marks are the means around their 10% and 90% points. Its count includes its share of the bonds, so a formally empty shell has one too.", "Energies are from the Fermi level, and states are counted down to −12 eV, or −17 for In 5s and In 5p. A shell may have gaps between its marks, so its centre is a mean and needn't be a level. Weight in a distant band can pull a mark far out, and the centre too.", "Densities of states are of both spins, and are converged to about 5%, except beside narrow peaks and in dips. Those at the Fermi level are averaged over about 0.1 eV, so beside a steep edge they take in its tail.", "The rest of the states lies in shells that aren't named, such as most elements' outer s, or in no orbital, as between the atoms. Most metals' empty p shells aren't projected on, so their neighbours' counts and shares take in part of that weight.", "These states are calculated without spin–orbit coupling, which would split In 5p."], "caution": "The crystal's structure or ground state is in some doubt; see the notes after the results.", "values": {"filled_shells": {"Ni 3d": {"electrons_per_atom": 8.9, "centre_eV": -1.84, "lower_mark_eV": -2.8, "upper_mark_eV": -1.1}, "In 5s": {"electrons_per_atom": 1.1, "centre_eV": -5.41, "lower_mark_eV": -9.2, "upper_mark_eV": -1.6}, "In 5p": {"electrons_per_atom": 2.0, "centre_eV": -3.77, "lower_mark_eV": -8.2, "upper_mark_eV": -0.7}}, "states_at_the_fermi_level_per_eV_per_atom": 0.31, "mean_states_per_eV_per_atom_in_ranges_from_the_fermi_level": {"−1.5 to 0 eV": 0.59, "−0.3 to 0 eV": 0.38, "0 to 0.3 eV": 0.3, "0 to 1.5 eV": 0.38}, "shares_at_the_fermi_level_percent": {"In 5p": 48, "Ni 3d": 28, "In 5s": 18, "the rest": 6}, "states_at_the_fermi_level_per_eV_per_atom_of_its_element": {"Ni 3d": 0.35, "In 5s": 0.077, "In 5p": 0.2}}, "structure": {"cell": {"a": 4.006, "b": 9.605, "c": 8.327}, "sites": [["Ni", "4c", 0, 0.2227, 0.25], ["In", "4c", 0, 0.9389, 0.25], ["In", "8f", 0, 0.3545, 0.5512]], "relaxed_in": "r²SCAN", "starting_structure": "a calculated one from the Alexandria database"}, "ground_state": {"method": "r²SCAN", "program": "our DFT code", "energy_above_hull_meV_per_atom": 70, "magnetic_order": "none"}, "notes_on_the_results": {"notes": ["Within 1.5 eV of the Fermi level the density of states, per eV and atom and averaged over about 0.1 eV, is highest (1.25) at the lower end of that range. Within 1.5 eV of the Fermi level it is lowest (0.28) at +0.30 eV.", "The remaining notes are on the crystal's structure and ground state.", "The crystal's relaxation began in space group P2_1/m with 8 atoms in the primitive cell, and ended within 0.03 Å of the higher symmetry of space group Cmcm.", "Another structure of this formula, one built by analogy with a form of NiAl₃, in space group Pnma, lies 18 meV per atom below the crystal."]}, "run_times": {"this_property": ["Our DFT code, r²SCAN single point with density of states (8 atoms, 400 k-points, 2,016-point k-mesh for the density of states): 36 s on 16 vCPUs (Intel Xeon)."]}}